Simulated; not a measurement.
{"series": "on θ-TaN(0001), with a full layer of NH in the places of the next N: TaCl₅ loses one Cl after another, the first as it arrives from the gas", "what_changes": "the number of ligands already lost", "about": "These values are gathered from the members' own records, and the series may have further members that aren't given here. A pair of members is compared in the methods that have both. The methods disagree on it if two put it in opposite orders, each by more than any stated margin, and it's otherwise too close to tell if one is within that margin. Signs are counted likewise. A percentage is null where the mean size is within the margin. Agreement between methods doesn't show that they're right.", "quantities": [{"quantity": "the reaction energy, in eV", "methods_and_checks": ["Plane-wave PAW DFT on slabs in the DFT code, with no zero-point terms. A learned potential proposed the structures, r²SCAN+rVV10 converged them, and any other method is a single point on those. This sort of step missed our check against measurements. Against 4 measured apparent activation energies, of silanes with silica's OH and of water with Al–CH₃, with zero-point terms added, r²SCAN+rVV10 was off by 0.27 eV on average (31% of their mean size), and too low in 2. On the same structures the error was 0.26 eV (30%) in HSE06-D3(BJ), 0.28 eV (33%) in rev-vdW-DF2, 0.48 eV (56%) in RPBE. Of 5 differences over 0.3 eV between those cases, r²SCAN+rVV10 had the right sign in 3, and was off by 0.45 eV (55%) on average. One reference was measured in supercritical CO₂, and one is our slope through two measured rates. No barrier of a metal precursor, or on a nitride, was checked. As a rough test of energies, one molecule's ligand exchanges in r²SCAN+rVV10 released this share of a whole cycle's measured heat, which includes the film's condensation: 72% for Al₂O₃. RPBE has no dispersion term, so can put a state that dispersion binds, as it does a large adsorbed molecule, far too high. The methods' agreement is therefore also counted without it."], "members": [{"member": "0", "note": "Its own record lists a doubt. Its largest rise ends at a product far above its lowest.", "r²SCAN+rVV10": -1.22, "rev-vdW-DF2": -0.84}, {"member": "1", "note": "Its own record lists a doubt.", "r²SCAN+rVV10": 0.22, "rev-vdW-DF2": 0.2, "RPBE": -0.17}]}]}